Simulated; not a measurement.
{"formula": "MgIr2Zn", "space_group": "C2/m", "property": "plasma frequency and Fermi velocity", "method": {"name": "r²SCAN", "program": "The DFT code and BoltzTraP2 26.3.1", "known_error": "In our tests on 28 metals, its plasma frequencies missed the measured ones by 13% in the median and were mostly too high, most of all in the magnets Fe and FeSn, at 1.7 and 2.6 times the measured."}, "notes": ["BoltzTraP2 interpolated the bands from 1018 irreducible k-points. The sums over the Fermi surface are at 300 K, without spin–orbit coupling. The plasma frequency is Drude's, unscreened. All electrons are taken to have one mean free path λ, which isn't calculated. Correlations that make electrons heavier are left out."], "values": {"plasma_frequency_eV": 5.29, "rms_fermi_velocity_1e5_m_per_s": 6.58, "resistivity_times_mean_free_path_1e-16_ohm_m2": 11.8, "lowest_plasma_frequency_eV": 4.16, "highest_plasma_frequency_eV": 5.99, "resistivity_times_mean_free_path_along_best_axis_1e-16_ohm_m2": 9.55, "resistivity_times_mean_free_path_along_worst_axis_1e-16_ohm_m2": 18.3}, "structure": {"cell": {"a": 8.621, "b": 2.814, "c": 4.862, "beta": 101.18}, "sites": [["Mg", "2a", 0, 0, 0], ["Ir", "4i", 0.2459, 0, 0.736], ["Zn", "2d", 0, 0.5, 0.5]], "relaxed_in": "r²SCAN", "starting_structure": "a calculated one from the Alexandria database"}, "ground_state": {"method": "r²SCAN", "program": "dft", "energy_above_hull_meV_per_atom": 92, "magnetic_order": "none"}, "notes_on_the_results": {"notes": ["The plasma frequency is 5.99 eV along b, 5.56 at 2° from a and 4.16 at 2° from the normal to the ab plane, with a root mean square of 5.29. On their own k-mesh, these sums have 0.36 states per eV and atom at the Fermi level.", "The resistivity times λ is 9.55 × 10⁻¹⁶ Ω m² along b, 10.6 along a and 18.3 normal to the ab plane, with a harmonic mean of 11.8."]}, "run_times": {"this_property": ["r²SCAN single point with band energies, 2 runs (4 atoms, 784 k-points): 17 s (bands at 320 k-points) and 30 s (bands at 396 k-points) on 4 vCPUs.", "r²SCAN single point with band energies (4 atoms, 784 k-points, bands at 1,018 k-points): 9 s on 16 vCPUs (AMD EPYC).", "BoltzTraP2, band interpolation and Boltzmann transport, 2 runs (4 atoms, 5 bands): 12 s (396 irreducible k-points) and 13 s (1,018 irreducible k-points) on 4 vCPUs (AMD EPYC).", "Together these used 7.2 vCPU-minutes."]}}